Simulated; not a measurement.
{"formula": "BaAuSeF", "space_group": "Cmme", "property": "surface energy and band edges", "of": {"face": "(2 0 1)", "termination": "Ba, with Se at 0.43 Å beneath it as cut"}, "method": {"name": "r²SCAN on a slab, with HSE06 for the band edges that are marked so", "program": "dft", "known_error": "In our tests on ten faces, ionisation energies were on average 0.4 eV off in HSE06 and 0.8 in r²SCAN, and up to 1.1 and 1.7 too low (MgO), and seven faces' affinities 0.3 and 0.4 eV off on average, and up to 0.9 and 1.2; the surface energy is untested."}, "notes": ["The slab is bare and stoichiometric. A learned potential (PET-OMat) chose its cut and starting positions, from which r²SCAN relaxed it, with its middle held. A reconstruction may have been missed.", "The remaining notes are on the crystal's structure and ground state.", "In our tests on compounds of Rh, Ir, Pd, Pt or Au with oxygen or a halogen, the gap in r²SCAN was typically 30 to 50% narrower than HSE06's, which may itself be too wide.", "With spin–orbit coupling a gap in r²SCAN is usually too narrow, so it needn't be nearer the real one than the gap without."], "structure": {"cell": {"a": 6.34, "b": 6.42, "c": 9.298}, "sites": [["Ba", "4g", 0, 0.25, 0.3456], ["Au", "4c", 0, 0, 0], ["Se", "4g", 0, 0.25, 0.7991], ["F", "4b", 0.25, 0, 0.5]], "relaxed_in": "r²SCAN", "starting_structure": "a guess, made by putting other elements into another crystal's structure, and relaxing or resizing it with learned potentials", "slab": {"atoms": 48, "thickness_A": 18.0, "surface_cell": {"a": 6.42, "b": 10.33, "gamma": 71.9}}}, "values": {"surface_energy_J_per_m2": 0.4, "ionisation_energy_eV": 3.81, "electron_affinity_eV": 1.82, "ionisation_energy_hse06_eV": 4.12, "electron_affinity_hse06_eV": 1.73, "gap_at_face_eV": 1.99, "tensile_surface_stress_averaged_over_directions_N_per_m": 0.0, "outer_atoms_move_out_from_slab_middle_A": {"Ba": -0.33}}, "ground_state": {"method": "r²SCAN", "program": "dft", "energy_above_hull_meV_per_atom": 0, "magnetic_order": "none"}, "notes_on_the_results": {"notes": ["The cut breaks 6.3 Ba–F (2.67 Å) and 6.3 Ba–Se (3.44 Å) bonds per nm², besides 3.2 Au–Au (3.17 Å) contacts, for the two new faces together.", "The values leave out spin–orbit coupling, which takes the crystal's gap from 1.99 to 1.82 eV, and can move both band edges."]}, "run_times": {"this_property": ["The learned potential PET-OMat, first guess at the structure, which DFT may not use (8 atoms): 10 s on 4 vCPUs (AMD EPYC).", "The learned potential PET-OMat, screening and relaxations of candidate slabs, 3 runs (at most 128 atoms): from 1.7 min (1 face) to 5.1 min (13 faces) on 16 vCPUs (AMD EPYC), summing to 9.0 min.", "r²SCAN relaxation in a fixed cell, 6 runs (cell with vacuum): from 29 s (32 atoms, 9 k-points, 6 steps) to 84 s (80 atoms, 4 k-points, 6 steps) on 16 vCPUs (AMD EPYC), summing to 5.7 min.", "r²SCAN single point, 5 runs: from 12 s (8 atoms, 64 k-points) to 44 s (32 atoms, 8 k-points, cell with vacuum) on 4 vCPUs (AMD EPYC), summing to 1.9 min.", "r²SCAN single point, 7 runs (cell with vacuum): from 22 s (48 atoms, 4 k-points) to 81 s (80 atoms, 6 k-points) on 16 vCPUs (AMD EPYC), summing to 4.7 min.", "r²SCAN single point with band energies, 3 runs (cell with vacuum): from 60 s (48 atoms, 8 k-points, bands at 15 k-points) to 3.4 min (80 atoms, 9 k-points, bands at 14 k-points) on 16 vCPUs (AMD EPYC), summing to 6.4 min.", "r²SCAN single point with band energies (8 atoms, 75 k-points, bands at 1 k-point): 5 s on 4 vCPUs (AMD EPYC).", "HSE06 single point with band energies (8 atoms, 75 k-points, bands at 3 k-points): 17 s on 16 vCPUs (AMD EPYC).", "HSE06 single point, 3 runs (4 k-points, cell with vacuum): from 52 s (32 atoms) to 2.6 min (48 atoms) on 16 vCPUs (AMD EPYC), summing to 5.7 min.", "Together these used 8.6 vCPU-hours.", "These runs were for 3 cuts of its faces together."]}}